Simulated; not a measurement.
{"formula": "Tl2MnGaSe4", "space_group": "I-4", "property": "relaxed structure and formation energy", "method": {"name": "r²SCAN+rVV10", "program": "our DFT code"}, "notes": ["A learned potential took the relaxation's first steps, and DFT finished it. No distortion of lower symmetry was looked for, except any that an order of spins or orbitals brings, so the crystal may be unstable against one.", "The values with spin–orbit coupling rest on a further run, with no atom moved and the spins started along c. All the others leave it out. In our tests on six compounds, our DFT code and VASP differed by 0.01 eV per atom on average in the coupling's effect on the formation energy.", "The hull is built from a list of measured and predicted phases of these elements, in the same method. Most of those were relaxed by a learned potential and then loosely by DFT, which in a few left the potential's cell as it was.", "In our tests the cohesive energies of 22 transition metals missed by 0.4 eV per atom on average, and a compound carries its elements' errors in proportion.", "Without spin–orbit coupling, which lowers free atoms of Tl, Pb, Bi and Po, the cohesive energy is too high.", "A label such as Tl1 counts that element's sites, in the structure's order.", "Our list of phases has no other structure of this formula, so none was compared.", "Its gap is called direct or indirect in the zone of the magnetic cell, which is 4 times as large as the crystal's primitive cell and folds its bands.", "Without a U, the gap in r²SCAN+rVV10 of a compound with moments on an open d shell can be several times too narrow.", "r²SCAN+rVV10 can choose the wrong magnetic order, or give one to a crystal that really has none."], "caution": "Some of these results are doubtful; see the notes after them.", "values": {"formation_energy_eV_per_atom": -0.603, "energy_above_hull_meV_per_atom": 71, "cohesive_energy_eV_per_atom": 3.35, "band_gap_eV": 0.52, "gap_is_direct": false, "least_direct_gap_eV": 0.59, "density_g_per_cm3": 6.62, "volume_Å3_per_atom": 26.61, "magnetic_order": "antiferromagnetic", "kind_of_order_is_decided_in_this_method": false, "net_moment_μB_per_formula_unit": 0.0, "formation_energy_with_spin_orbit_eV_per_atom": -0.566, "band_gap_with_spin_orbit_eV": 0.5, "dimensions_of_bonding": 3, "is_polar": false, "nearest_neighbours_Å": {"Ga–Se": 2.41, "Mn–Se": 2.42, "Tl–Se": 3.16}, "neighbours": {"Tl1": "4 Se at 3.16 Å [TlSe₄, with angles of 94 and 150°]", "Tl2": "8 Se (4 at 3.35 and 4 at 3.49 Å) [distorted TlSe₈ triangular dodecahedron]", "Mn": "4 Se at 2.42 Å [MnSe₄, with angles of 97 and 141°]", "Ga": "4 Se at 2.41 Å [GaSe₄ tetrahedron, angles 103 to 124°]", "Se": "1 Ga at 2.41 Å, 1 Mn at 2.42 Å (Ga–Se–Mn 120°) and 3 Tl (1 at 3.16, 1 at 3.35 and 1 at 3.49 Å)"}, "shortest_distances_of_other_pairs_Å": {"Tl–Mn": 3.9, "Tl–Ga": 3.9}, "lowest_mixture_of_other_formulas": [{"formula": "TlGaSe2", "space_group": "I4/mcm", "share_of_atoms": 0.5, "formation_energy_eV_per_atom": -0.675, "structure_is_from": "the Materials Project"}, {"formula": "TlMnSe2", "space_group": "R-3m", "share_of_atoms": 0.5, "formation_energy_eV_per_atom": -0.674, "structure_is_from": "OQMD"}], "energy_above_that_mixture_meV_per_atom": 71}, "structure": {"cell": {"a": 7.388, "c": 7.801}, "sites": [["Tl", "2a", 0, 0, 0], ["Tl", "2c", 0, 0.5, 0.25], ["Mn", "2b", 0, 0, 0.5], ["Ga", "2d", 0, 0.5, 0.75], ["Se", "8g", 0.1625, 0.2617, 0.6045]], "relaxed_in": "r²SCAN+rVV10", "before_relaxation": {"source": "a calculated one from the Alexandria database", "space_group": "I-4", "cell": {"a": 7.444, "c": 8.1}, "sites": [["Tl", "2a", 0, 0, 0], ["Tl", "2c", 0, 0.5, 0.25], ["Mn", "2b", 0, 0, 0.5], ["Ga", "2d", 0, 0.5, 0.75], ["Se", "8g", 0.1602, 0.2601, 0.6038]]}}, "notes_on_the_results": {"notes": ["Through its 4 Se, Tl1 shares edges with 4 Tl, and corners with 4 Mn and 4 Ga. Through its 8 Se, Tl2 shares edges with 4 Tl, 4 Mn and 2 Ga, and corners with 8 Tl and 4 Ga. Through its 4 Se, Mn shares edges with 4 Tl, and corners with 4 Tl and 4 Ga. Through its 4 Se, Ga shares edges with 2 Tl, and corners with 8 Tl and 4 Mn.", "The formation energy is relative to hcp Tl, antiferromagnetic δ-Mn (lower in r²SCAN+rVV10 than its usual form), α-Ga and trigonal Se.", "The magnetic order is undecided, since the lowest states are too close to rank with confidence.", "The gap depends on the order: in r²SCAN+rVV10 and on the same k-points, another state, with a net moment of 4.0 μB per formula unit, has a gap that is 0.15 eV narrower.", "In its magnetic order, a distortion strains the crystal by up to 0.2% and shifts atoms by up to 0.05 Å, which is averaged out in the structure that is given.", "Spin–orbit coupling changes the gap by at most a third, and on average narrows the direct gaps by under a third of the least one, so the bands are taken not to be inverted by it. Its band edges weren't searched for again with spin–orbit coupling, so its gap with that may be too wide."], "on_the_method": {"known_error": "On compounds with a large volume per atom in our tests, it missed measured formation enthalpies by 0.06 eV per atom and volumes by 1.7% on average. Its competing phases and elements may have used any of our builds. Put on one zero, their energies agreed within 0.13 meV per atom in nine of ten, but about one magnetic run in fifty ended in another state."}}, "run_times": {"relaxation_and_ground_state": ["The learned potential PET-OMat, first guess at the structure, which DFT may not use (8 atoms): 9 s on 4 vCPUs (AMD EPYC).", "Our DFT code, r²SCAN+rVV10 single point, 3 runs (spin-polarised): from 11 s (8 atoms, 45 k-points) to 16 s (16 atoms, 32 k-points, light settings) on 4 vCPUs (Intel Xeon), summing to 38 s.", "Our DFT code, r²SCAN+rVV10 single point, 4 runs (spin-polarised): from 11 s (8 atoms, 6×6×6 k-mesh) to 28 s (32 atoms, 16 k-points, light settings) on 16 vCPUs (Intel Xeon), summing to 63 s.", "Our DFT code, r²SCAN+rVV10 relaxation, 7 runs (spin-polarised): from 21 s (8 atoms, 192 k-points, 4 steps) to 2.3 min (32 atoms, 24 k-points, 6 steps) on 16 vCPUs (Intel Xeon), summing to 7.8 min.", "Our DFT code, r²SCAN+rVV10 single point with band energies, 4 runs (32 atoms, spin-polarised): from 62 s (16 k-points, bands at 16 k-points) to 18 min (64 k-points, bands at 69 k-points) on 16 vCPUs (Intel Xeon), summing to 28 min.", "Our DFT code, r²SCAN+rVV10+SOC single point with band energies (32 atoms, 16 k-points, bands at 16 k-points): 6.1 min on 16 vCPUs (Intel Xeon).", "Together these used 11 vCPU-hours."]}}